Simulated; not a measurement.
{"formula": "C2H2N10Rb2", "space_group": "P2_1/c", "property": "electric field gradients and quadrupole couplings", "method": {"name": "r²SCAN+rVV10", "program": "dft", "known_error": "In our tests on 74 crystals, 83 quadrupole couplings of various elements lay typically 10% from the measured ones, and within 25% four times in five, though small ones can be far off."}, "notes": ["The gradients are for atoms at rest. Vzz is the tensor's principal value of largest size. A coupling is the size of eQVzz/h, for the isotope's tabulated quadrupole moment Q (Stone, IAEA, INDC(NDS)-0833, 2021). A site's number counts its element's sites in the structure's order.", "Our tests had no ²H, and no ¹⁴N in a molecule. Where water or a CH₃, NH₃ or NH₄ group turns, a measured coupling is an average, and can be far smaller.", "The remaining notes are on the crystal's structure and ground state.", "The gap in r²SCAN+rVV10 is typically 20 to 30% too narrow, by our tests."], "caution": "Some of these results are doubtful; see the notes after them.", "structure": {"cell": {"a": 6.319, "b": 20.601, "c": 7.341, "beta": 122.3}, "sites": [["Rb", "4e", 0.0879, 0.0737, 0.3314], ["Rb", "4e", 0.1943, 0.6318, 0.7864], ["C", "4e", 0.4017, 0.2189, 0.1784], ["C", "4e", 0.4719, 0.0729, 0.1253], ["N", "4e", 0.0529, 0.2452, 0.1337], ["N", "4e", 0.1748, 0.2015, 0.6492], ["N", "4e", 0.1924, 0.1933, 0.1521], ["N", "4e", 0.2678, 0.0393, 0.9847], ["N", "4e", 0.2826, 0.5149, 0.593], ["N", "4e", 0.3923, 0.5429, 0.1843], ["N", "4e", 0.3946, 0.6822, 0.287], ["N", "4e", 0.3977, 0.2164, 0.6765], ["N", "4e", 0.4572, 0.6292, 0.4313], ["N", "4e", 0.481, 0.5127, 0.7877], ["H", "4e", 0.2627, 0.7099, 0.2892], ["H", "4e", 0.4125, 0.1421, 0.9139]], "relaxed_in": "r²SCAN+rVV10", "starting_structure": "a measured one from the Crystallography Open Database"}, "values": {"sites": {"Rb1": {"Vzz_1e21_V_per_m2": 3.06, "asymmetry": 0.85, "isotope": "87Rb", "quadrupole_coupling_size_MHz": 9.88, "highest_NQR_line_MHz": 5.51}, "Rb2": {"Vzz_1e21_V_per_m2": 1.36, "asymmetry": 0.38, "isotope": "87Rb", "quadrupole_coupling_size_MHz": 4.38, "highest_NQR_line_MHz": 2.24}, "C1": {"Vzz_1e21_V_per_m2": 1.13, "asymmetry": 0.52}, "C2": {"Vzz_1e21_V_per_m2": 1.19, "asymmetry": 0.43}, "N1": {"Vzz_1e21_V_per_m2": -8.39, "asymmetry": 0.6, "Vzz_axis": "at 53° to its shortest bond (to N)", "isotope": "14N", "quadrupole_coupling_size_MHz": 4.15, "highest_NQR_line_MHz": 3.73}, "N2": {"Vzz_1e21_V_per_m2": -8.09, "asymmetry": 0.69, "Vzz_axis": "at 53° to its shortest bond (to N)", "isotope": "14N", "quadrupole_coupling_size_MHz": 4.0, "highest_NQR_line_MHz": 3.69}, "N3": {"Vzz_1e21_V_per_m2": -7.32, "asymmetry": 0.77, "Vzz_axis": "at 40° to its shortest bond (to C)", "isotope": "14N", "quadrupole_coupling_size_MHz": 3.62, "highest_NQR_line_MHz": 3.41}, "N4": {"Vzz_1e21_V_per_m2": -7.33, "asymmetry": 0.73, "Vzz_axis": "at 41° to its shortest bond (to C)", "isotope": "14N", "quadrupole_coupling_size_MHz": 3.62, "highest_NQR_line_MHz": 3.38}, "N5": {"Vzz_1e21_V_per_m2": -8.69, "asymmetry": 0.55, "Vzz_axis": "at 53° to its shortest bond (to N)", "isotope": "14N", "quadrupole_coupling_size_MHz": 4.3, "highest_NQR_line_MHz": 3.81}, "N6": {"Vzz_1e21_V_per_m2": -7.08, "asymmetry": 0.85, "Vzz_axis": "at 40° to its shortest bond (to C)", "isotope": "14N", "quadrupole_coupling_size_MHz": 3.5, "highest_NQR_line_MHz": 3.36}, "N7": {"Vzz_1e21_V_per_m2": -12.4, "asymmetry": 0.56, "Vzz_axis": "at 67° to the line to its nearest atom, an H", "isotope": "14N", "quadrupole_coupling_size_MHz": 6.15, "highest_NQR_line_MHz": 5.47}, "N8": {"Vzz_1e21_V_per_m2": -7.39, "asymmetry": 0.74, "Vzz_axis": "at 40° to its shortest bond (to C)", "isotope": "14N", "quadrupole_coupling_size_MHz": 3.65, "highest_NQR_line_MHz": 3.41}, "N9": {"Vzz_1e21_V_per_m2": -12.4, "asymmetry": 0.57, "Vzz_axis": "at 66° to the line to its nearest atom, an H", "isotope": "14N", "quadrupole_coupling_size_MHz": 6.14, "highest_NQR_line_MHz": 5.49}, "N10": {"Vzz_1e21_V_per_m2": -8.51, "asymmetry": 0.62, "Vzz_axis": "at 52° to its shortest bond (to N)", "isotope": "14N", "quadrupole_coupling_size_MHz": 4.21, "highest_NQR_line_MHz": 3.81}, "H1": {"Vzz_1e21_V_per_m2": 3.34, "asymmetry": 0.21, "isotope": "2H", "quadrupole_coupling_size_MHz": 0.231, "highest_NQR_line_MHz": 0.185}, "H2": {"Vzz_1e21_V_per_m2": 3.24, "asymmetry": 0.2, "isotope": "2H", "quadrupole_coupling_size_MHz": 0.224, "highest_NQR_line_MHz": 0.179}}}, "ground_state": {"method": "r²SCAN+rVV10", "program": "dft", "energy_above_hull_meV_per_atom": 183, "magnetic_order": "none"}, "notes_on_the_results": {"notes": ["By Löwdin's projections, N5's p orbital along the axis of Vzz holds 1.49 electrons, and the two across it 1.09 each on average; N7's p orbital along the axis of Vzz holds 1.72 electrons, and the two across it 1.13 each on average; N9's p orbital along the axis of Vzz holds 1.73 electrons, and the two across it 1.13 each on average. These counts move charge from anions to cations, so they compare only between sites with like neighbours, and to about 0.03 electron. In our tests such counts followed large changes of a gradient, but not always those of about 10%.", "Where the asymmetry is near 1, Vzz's sign and axis say little."]}, "run_times": {"this_property": ["r²SCAN+rVV10 single point with electric field gradients (64 atoms, 60 k-points): 35 s on 16 vCPUs (AMD EPYC).", "r²SCAN+rVV10 single point (64 atoms, 60 k-points): 59 s on 16 vCPUs (AMD EPYC).", "Together these used 25 vCPU-minutes."]}}